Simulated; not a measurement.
{"formula": "Ca2BiTaO6", "space_group": "P2_1/m", "property": "Bader charges", "method": {"name": "r²SCAN, with Bader's analysis of the density", "program": "our DFT code", "known_error": "In our tests on over 100 crystals, our DFT code's and VASP's mean charges of an element differed by 0.01 e in the median, and by about 0.3 e at most, in perchlorates, where our DFT code's match a calculation with all the electrons."}, "notes": ["A Bader charge is not an oxidation state: in a salt it's usually smaller, and in an alloy it also counts how the atoms share the space.", "Our own script averages the atoms' charges, and gives any maximum of the density on a bond between two like atoms of a non-metal or metalloid to those atoms.", "The values leave out spin–orbit coupling.", "The remaining notes are on the crystal's structure and ground state.", "With spin–orbit coupling a gap in r²SCAN is usually too narrow, so it needn't be nearer the real one than the gap without."], "structure": {"cell": {"a": 5.725, "b": 8.021, "c": 5.937, "beta": 90.98}, "sites": [["Ca", "2e", -0.0005, 0.25, 0.5546], ["Ca", "2e", 0.5105, 0.25, 0.0554], ["Bi", "2a", 0, 0, 0], ["Ta", "2d", 0.5, 0, 0.5], ["O", "2e", 0.1458, 0.25, 0.9225], ["O", "2e", 0.3986, 0.25, 0.4542], ["O", "4f", 0.211, 0.5579, 0.6606], ["O", "4f", 0.344, 0.5566, 0.2117]], "relaxed_in": "r²SCAN", "starting_structure": "a calculated one from the Alexandria database"}, "values": {"mean_charges_e": {"Ca": 1.6, "Bi": 1.92, "Ta": 2.98, "O": -1.35}, "mean_basin_volumes_Å3": {"Ca": 12.0, "Bi": 17.3, "Ta": 9.3, "O": 14.3}}, "ground_state": {"method": "r²SCAN", "program": "our DFT code", "energy_above_hull_meV_per_atom": 108, "magnetic_order": "none"}, "notes_on_the_results": {"notes": ["The remaining notes are on the crystal's structure and ground state.", "Without spin–orbit coupling, a wide gap in r²SCAN of an oxide of Bi is typically within about 10% of the measured edge of absorption."]}, "run_times": {"this_property": ["Our DFT code, r²SCAN single point with Bader charges (20 atoms, 150 k-points): 19 s on 16 vCPUs (Intel Xeon)."]}}